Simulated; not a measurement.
{"formula": "Rb4Mg3H10", "space_group": "Cmce", "property": "point defect", "of": {"defect": "interstitial Mg"}, "method": {"name": "HSE06 supercell at one k-point, with the atoms held where r²SCAN left them after a search in PBEsol, and corrected for its size", "program": "VASP 6.6.1, with our DFT code for the band gap and the permittivities, and pydefect 0.10.1 for the correction"}, "notes": ["Charges from +2 to −2 were calculated, in a supercell of 102 atoms whose images lie 11.4 Å apart. There, at one mean-value k-point, away from Γ, VASP relaxed eleven defect structures with PBEsol, and then, with r²SCAN, the best at each charge that the defect held. A relaxation stops, often at its first step in the second functional, once it is predicted to gain under 4 meV more in the first or 8 meV in the second, and that gain is counted. One that runs out of steps may have up to 50 meV left. The size correction (after Kumagai and Oba) uses a static permittivity of 6.8 to 10.8 by axis.", "Only its likeliest places were calculated, so a lower one may have been missed. Only the nearest neighbours are listed, so longer bonds may be left out.", "The remaining notes are on the crystal's structure and ground state.", "The gap in r²SCAN is typically 20 to 30% too narrow, by our tests."], "caution": "Some of these results are doubtful; see the notes after them.", "values": {"host_band_gap_eV": 4.46, "stable_charges": [2, 0], "further_charges_may_be_stable": true, "transition_levels": [{"charges": "+2/0", "above_valence_band_eV": 2.99, "below_conduction_band_eV": 1.47}]}, "structure": {"cell": {"a": 6.004, "b": 14.091, "c": 13.393}, "sites": [["Rb", "8f", 0, 0.04, 0.3611], ["Rb", "8f", 0, 0.243, 0.1042], ["Mg", "4a", 0, 0, 0], ["Mg", "8f", 0, 0.1239, 0.844], ["H", "8e", 0.25, 0.3856, 0.25], ["H", "8f", 0, 0.0252, 0.1447], ["H", "8f", 0, 0.2426, 0.3554], ["H", "16g", 0.2135, 0.0988, 0.9616]], "relaxed_in": "r²SCAN", "starting_structure": "a calculated one from the Materials Project"}, "ground_state": {"method": "r²SCAN", "program": "our DFT code", "energy_above_hull_meV_per_atom": 0, "magnetic_order": "none"}, "notes_on_the_results": {"notes": ["VASP then ran HSE06 on five of the defect's structures and on the perfect cell, with the atoms held. Those are the states that were stable in r²SCAN or might become so, and the hybrid hasn't tested any other charge. The valence-band top is the perfect cell's highest level, moved by r²SCAN's step from its k-point to the true top, and the gap of 4.5 eV is HSE06's by our DFT code.", "The study in r²SCAN has these doubts. A charge more negative than 0 would be unusual for this defect, and isn't counted. Whether a charge more negative than 0 is stable isn't known, since that turns on an energy that this method can't give. The hybrid ran only on its structures, so a level beside a charge of −1 isn't settled here either.", "As the Fermi level rises through the gap, the defect's charge seems to go from +2 to 0, then −1. (+2/0) lies 2.99 eV above the valence-band top and 1.47 eV below the conduction-band bottom. It takes more than one electron at once, but there the charge +1 lies 0.06 eV higher, so near that a negative U isn't shown. (0/−1) isn't settled, and came out 4.16 eV above the valence-band top and 0.31 eV below the conduction-band bottom.", "Counting from the valence-band top, the study from r²SCAN's energies, in the same gap, has (+2/+1) at 3.00 eV; (+1/0) at 3.04 eV; (0/−1) at 4.08 eV. Not all of that study's levels are settled.", "At a charge of +2, it has 4 H at 1.86 to 1.91 Å, and 2 H atoms have moved 1.0 Å towards it. At a charge of 0, it has 3 H at 2.12 to 2.41 Å. At a charge of −1, with one unpaired electron and 56% of the atoms' spin on two Rb, it has 3 H at 2.13 to 2.56 Å, and 2 Rb atoms have moved 0.7 to 0.8 Å away from it.", "At a charge of −1 the defect has more electrons than its kind usually holds. The extra electrons may be trapped on the host's atoms beside it, and no run shows whether they would be lower if trapped far away.", "HSE06 often makes so wide a gap too narrow, by a few tenths of an eV or, in the widest, by over 2 eV, so levels may lie further from one edge or both than is given, and one just inside the true gap may be missed."], "on_the_method": {"known_error": "This sort of defect wasn't checked systematically, but donors' levels deeper than 0.1 eV were 0.3 eV from measured ones on average, and anion vacancies' 0.5 eV."}}, "run_times": {"this_property": ["Our DFT code, r²SCAN single point (34 atoms, 16 k-points): 17 s on 4 vCPUs (Intel Xeon).", "Our DFT code, HSE06 single point with band energies (34 atoms, 12 k-points, bands at 4 k-points): 3.0 min on 16 vCPUs (Intel Xeon).", "Our DFT code, r²SCAN single point with band energies (34 atoms, 40 k-points, bands at 4 k-points): 16 s on 16 vCPUs (Intel Xeon).", "Our DFT code, r²SCAN DFPT Γ-point phonons, permittivity and Born charges with their ground state (34 atoms, 16 k-points, further k-points of its own for the field's response): 1.7 min on 16 vCPUs (Intel Xeon).", "pydefect, finite-size charge corrections, 17 runs: 2 to 4 s each on 4 vCPUs (AMD EPYC), summing to 50 s.", "Its runs, timed or not, include those on the perfect crystal, and the semilocal search for the defect's structures."]}}